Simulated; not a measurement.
{"formula": "Sc2SbSe", "space_group": "R-3m", "property": "Bader charges", "method": {"name": "r²SCAN, with Bader's analysis of the density", "program": "our DFT code", "known_error": "In our tests on over 100 crystals, our DFT code's and VASP's mean charges of an element differed by 0.01 e in the median, and by about 0.3 e at most, in perchlorates, where our DFT code's match a calculation with all the electrons."}, "notes": ["A Bader charge is not an oxidation state: in a salt it's usually smaller, and in an alloy it also counts how the atoms share the space.", "Our own script averages the atoms' charges, and gives any maximum of the density on a bond between two like atoms of a non-metal or metalloid to those atoms.", "Electrons between the atoms, as in an electride, count as an atom's unless the density has a maximum there.", "The values leave out spin–orbit coupling."], "caution": "The crystal's structure or ground state is in some doubt; see the notes after the results.", "values": {"mean_charges_e": {"Sc": 1.59, "Sb": -1.64, "Se": -1.53}, "mean_basin_volumes_Å3": {"Sc": 11.9, "Sb": 36.7, "Se": 30.9}}, "structure": {"cell": {"a": 4.001, "c": 19.772}, "sites": [["Sc", "6c", 0, 0, 0.2456], ["Sb", "3a", 0, 0, 0], ["Se", "3b", 0, 0, 0.5]], "relaxed_in": "r²SCAN", "starting_structure": "a calculated one from the Alexandria database"}, "ground_state": {"method": "r²SCAN", "program": "our DFT code", "energy_above_hull_meV_per_atom": 38, "magnetic_order": "none"}, "notes_on_the_results": {"notes": ["The remaining notes are on the crystal's structure and ground state.", "The crystal lies 38 meV per atom above another structure of this formula, one built by analogy with a form of Sc₂SbS, in space group Pnma."]}, "run_times": {"this_property": ["Our DFT code, r²SCAN single point with Bader charges (4 atoms, 2,704 k-points): 21 s on 4 vCPUs (AMD EPYC)."]}}